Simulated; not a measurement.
{"formula": "LuBi", "space_group": "Fm-3m", "property": "phonon spectrum", "method": {"name": "harmonic phonons by finite displacements in r²SCAN+rVV10", "program": "The DFT code for the forces and phonopy 4.13 for the interpolation, with our own scripts for the force constants and sums", "known_error": "In our tests on crystals that r²SCAN makes metals without moments, the entropy at 298 K was typically 2% from the measured one and at worst 13% too low (13 crystals), the highest optical frequency at Γ, without any longitudinal shift, typically 4% and at worst 14% (14), and the zone's boundary wasn't tested."}, "notes": ["The force constants are from frozen waves at 6 distinct wavevectors, on a superlattice that is at least 12 Å across.", "The electrons are smeared by 0.15 eV, which weakens any anomaly that comes from the Fermi surface.", "The sums over the modes are given whether or not the crystal survives to each temperature, and leave out anharmonicity, thermal expansion and the electrons' part.", "The k-points can move a metal's low modes far: in our tests a denser mesh raised one by half in one metal, and made a large imaginary one real in another.", "An instability that the Fermi surface causes between the calculated wavevectors could be missed, as could a weak one to a uniform strain.", "The Debye temperature is that of a Debye spectrum with the same mean frequency, and can lie far from the usual one, which rests on the sound waves.", "The dispersion's lines are in the reciprocal axes of the conventional cell, and run from Γ up to the wave that doubles the primitive cell. A point with * is interpolated, which is least sure for the lowest branches, and can make a real mode imaginary.", "The vibrations are calculated without spin–orbit coupling, which can shift them with such heavy atoms."], "values": {"has_imaginary_modes": false, "highest_frequency_cm-1": 129, "optical_frequencies_at_gamma_cm-1": [118, 118, 118], "frequencies_at_zone_boundary_cm-1": {"X": [42, 42, 47, 115, 115, 129], "L": [82, 82, 91, 91, 108, 126]}, "dispersion_cm-1": {"(ζ, 0, 0)": {"ζ = 0": [0, 0, 0, 118, 118, 118], "ζ = 1/4*": [19, 19, 49, 117, 120, 120], "ζ = 1/2": [33, 33, 90, 105, 120, 120], "ζ = 3/4*": [40, 40, 73, 117, 117, 119], "ζ = 1": [42, 42, 47, 115, 115, 129]}, "(ζ, ζ, 0)": {"ζ = 0": [0, 0, 0, 118, 118, 118], "ζ = 1/4*": [27, 42, 60, 113, 121, 122], "ζ = 1/2": [43, 81, 94, 102, 113, 125], "ζ = 3/4*": [47, 60, 76, 111, 119, 129], "ζ = 1": [42, 42, 47, 115, 115, 129]}, "(ζ, ζ, ζ)": {"ζ = 0": [0, 0, 0, 118, 118, 118], "ζ = 1/8*": [23, 23, 36, 118, 118, 121], "ζ = 1/4*": [45, 45, 69, 113, 113, 127], "ζ = 3/8*": [66, 66, 95, 103, 103, 128], "ζ = 1/2": [82, 82, 91, 91, 108, 126]}}, "density_of_states": {"bin_width_cm-1": 10, "percent_of_modes": [0, 0, 1, 3, 10, 9, 7, 7, 5, 9, 11, 18, 19]}, "mean_frequency_cm-1": 90, "mean_frequency_by_element_cm-1": {"Lu": 89, "Bi": 90}, "debye_temperature_of_the_mean_frequency_K": 172, "widest_gap_cm-1": 0, "zero_point_energy_meV_per_atom": 16.7, "vibrational_free_energy_meV_per_atom": {"50 K": 15, "100 K": 7, "200 K": -25, "298 K": -69, "600 K": -249, "1000 K": -547}, "vibrational_entropy_J_per_K_mol_atoms": {"50 K": 9.3, "100 K": 22.1, "200 K": 38.1, "298 K": 47.8, "600 K": 65.1, "1000 K": 77.8}, "isochoric_heat_capacity_J_per_K_mol_atoms": {"50 K": 14.7, "100 K": 21.5, "200 K": 24.0, "298 K": 24.5, "600 K": 24.8, "1000 K": 24.9}, "isochoric_specific_heat_at_298_K_J_per_g_K": 0.128, "mean_on_site_force_constant_N_per_m": {"Lu": 92, "Bi": 112}, "rms_displacement_along_one_axis_at_298_K_Å": {"Lu": 0.096, "Bi": 0.088}, "rms_displacement_along_one_axis_at_0_K_Å": {"Lu": 0.036, "Bi": 0.032}}, "structure": {"cell": {"a": 6.168}, "sites": [["Lu", "4a", 0, 0, 0], ["Bi", "4b", 0.5, 0.5, 0.5]], "relaxed_in": "r²SCAN+rVV10", "starting_structure": "a calculated one from the Materials Project"}, "ground_state": {"method": "r²SCAN+rVV10", "program": "dft", "energy_above_hull_meV_per_atom": 0, "magnetic_order": "none"}, "notes_on_the_results": {"notes": ["The zone's boundary is listed only where a wave doubles the cell. The softest mode there has 51% of its kinetic energy on Bi and 49% on Lu, and moves the atoms mostly across the wavevector.", "The spectrum has no gap wider than 6 cm⁻¹.", "The remaining notes are on the crystal's structure and ground state.", "Spin–orbit coupling takes the ground state's density of states at the Fermi level from 0.11 to 0.14 per eV per atom."]}, "run_times": {"this_property": ["r²SCAN+rVV10 single point (2 atoms, 16×16×16 k-mesh): 6 s on 4 vCPUs (AMD EPYC).", "r²SCAN+rVV10 single point, 8 runs: from 17 s (2 atoms, 16×16×16 k-mesh) to 1.9 min (8 atoms, 1,024 k-points) on 16 vCPUs, summing to 7.9 min.", "phonopy, phonon spectrum and thermal properties from given force constants (2 atoms): 1 s on 4 vCPUs (Intel Xeon).", "phonopy, phonon density of states from given force constants (2 atoms): 2 s on 4 vCPUs (Intel Xeon).", "phonopy, phonon dispersion from given force constants (2 atoms): 1 s on 4 vCPUs (Intel Xeon).", "Together these used 2.1 vCPU-hours."]}}